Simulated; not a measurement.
{"formula": "Cu2CdSnSe4", "space_group": "I-42m", "property": "phonon-limited electrical resistivity", "method": {"name": "An attempt at harmonic phonons and their coupling to the electrons by linear response in PBEsol, with spin–orbit coupling", "program": "dft", "known_error": "In our tests on 16 heavy metals it gave 0.6 to 1.3 times the measured resistivities, and typically 0.85 times."}, "notes": ["The second relaxation has no spin–orbit coupling.", "It's in PBEsol since we don't run r²SCAN's linear response with spin–orbit coupling.", "The remaining notes are on the crystal's structure and ground state.", "r²SCAN puts Cu's and Ag's filled d levels too high, so such a compound's gap is typically 0.6 to 1.1 eV too narrow, and can close."], "structure": {"cell": {"a": 5.853, "c": 11.467}, "sites": [["Cu", "4d", 0, 0.5, 0.25], ["Cd", "2a", 0, 0, 0], ["Sn", "2b", 0, 0, 0.5], ["Se", "8i", 0.2441, 0.2441, 0.3595]], "relaxed_in": "r²SCAN", "starting_structure": "a measured one from the Crystallography Open Database"}, "values": {"resistivity_300K_microohm_cm": null}, "ground_state": {"method": "r²SCAN", "program": "dft", "energy_above_hull_meV_per_atom": 7, "magnetic_order": "none"}, "notes_on_the_results": {"notes": ["No value is given. Its phonons are real at the calculated wavevectors but come out imaginary between them, as they do in a crystal that is nearly unstable, or on a mesh that is too coarse. One such is 1.5i meV, at q = (0.08, 0, 0) in the reciprocal axes of the cell that is given, which may be a real instability or the interpolation's fault. There were 2 runs, in which the phonons' mesh, the k-points and the Fermi surface's mesh stood for supercells of the following widths. At 11, 34 and 91 Å, some phonons came out imaginary between the calculated wavevectors. At 16, 33 and 98 Å, the run couldn't be completed. For the linear response, the crystal was first relaxed again in PBEsol, where its volume is 2.3% smaller."]}, "run_times": {"this_property": ["PBEsol single point, 2 runs (8 atoms): 10 s (75 k-points) and 20 s (432 k-points) on 4 vCPUs (AMD EPYC).", "PBEsol relaxation (8 atoms, 200 k-points, 5 steps): 26 s on 4 vCPUs (AMD EPYC).", "PBEsol+SOC DFPT electron–phonon coupling with its ground state, Boltzmann resistivity and Eliashberg equations, stopped early after an imaginary phonon (8 atoms, 243 k-points, 9-point q-mesh): 16 h on 60 vCPUs (Intel Xeon).", "PBEsol+SOC DFPT electron–phonon coupling with its ground state, Boltzmann resistivity and Eliashberg equations, stopped by an error (8 atoms, 128 k-points, 16-point q-mesh): 12 h on 60 vCPUs (Intel Xeon).", "Together these used 1675 vCPU-hours."]}}